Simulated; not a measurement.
{"formula": "Zr11Sb18", "space_group": "I-42d", "property": "orbital make-up of the electronic states", "method": {"name": "r²SCAN, with Löwdin's projections of the states", "program": "our DFT code", "known_error": "In our tests on 61 crystals, our DFT code and VASP agreed within 0.05 eV on a centre and 1 point on a share nine times in ten, but another choice of orbitals often changes a share by 10 to 60% of itself, and typically moves a centre by 0.1 eV, or by 0.3 for an early metal's d and 0.7 for a metal's p."}, "notes": ["Our DFT code projects the states on free atoms' orbitals, made orthogonal by Löwdin's method, and our own script averages over energy, so counts and shares are approximate.", "A shell's centre is the mean energy of the middle 80% of its filled states, over all its element's atoms, and its marks are the means around their 10% and 90% points. Its count includes its share of the bonds, so a formally empty shell has one too.", "Energies are from the Fermi level, and states are counted down to −17 eV. A shell may have gaps between its marks, so its centre is a mean and needn't be a level. Weight in a distant band can pull a mark far out, and the centre too.", "Densities of states are of both spins, and are converged to about 5%, except beside narrow peaks and in dips. Those at the Fermi level are averaged over about 0.1 eV, so beside a steep edge they take in its tail.", "The rest of the states lies in shells that aren't named, such as most elements' outer s, or in no orbital, as between the atoms. Most metals' empty p shells aren't projected on, so their neighbours' counts and shares take in part of that weight.", "These states are calculated without spin–orbit coupling, which would split Sb 5p."], "values": {"filled_shells": {"Zr 4d": {"electrons_per_atom": 3.2, "centre_eV": -2.4, "lower_mark_eV": -6.9, "upper_mark_eV": -0.6}, "Sb 5s": {"electrons_per_atom": 1.6, "centre_eV": -9.74, "lower_mark_eV": -11.4, "upper_mark_eV": -6.2}, "Sb 5p": {"electrons_per_atom": 3.4, "centre_eV": -3.27, "lower_mark_eV": -6.1, "upper_mark_eV": -1.4}}, "states_at_the_fermi_level_per_eV_per_atom": 0.3, "mean_states_per_eV_per_atom_in_ranges_from_the_fermi_level": {"−1.5 to 0 eV": 0.44, "−0.3 to 0 eV": 0.31, "0 to 0.3 eV": 0.41, "0 to 1.5 eV": 0.57}, "shares_at_the_fermi_level_percent": {"Zr 4d": 65, "Sb 5p": 28, "Sb 5s": 2, "the rest": 5}, "states_at_the_fermi_level_per_eV_per_atom_of_its_element": {"Zr 4d": 0.51, "Sb 5s": 0.011, "Sb 5p": 0.14}}, "structure": {"cell": {"a": 6.823, "c": 60.42}, "sites": [["Zr", "4a", 0, 0, 0], ["Zr", "8c", 0, 0, 0.0889], ["Zr", "8c", 0, 0, 0.1834], ["Zr", "8c", 0, 0, 0.2739], ["Zr", "8c", 0, 0, 0.363], ["Zr", "8c", 0, 0, 0.452], ["Sb", "8d", 0.1596, 0.25, 0.125], ["Sb", "16e", 0.1544, 0.2039, 0.4039], ["Sb", "16e", 0.1565, 0.7249, 0.4849], ["Sb", "16e", 0.1576, 0.6806, 0.2077], ["Sb", "16e", 0.1608, 0.1674, 0.6808]], "relaxed_in": "r²SCAN", "starting_structure": "a measured one from the Crystallography Open Database"}, "ground_state": {"method": "r²SCAN", "program": "our DFT code", "energy_above_hull_meV_per_atom": 23, "magnetic_order": "none"}, "notes_on_the_results": {"notes": ["Within 1.5 eV of the Fermi level the density of states, per eV and atom and averaged over about 0.1 eV, is highest (0.74) at +0.90 eV. Within 1.5 eV of the Fermi level it is lowest (0.29) at −0.40 eV."]}, "run_times": {"this_property": ["Our DFT code, r²SCAN single point with density of states (58 atoms, 6×6×6 k-mesh, 10×10×10 k-mesh for the density of states): 32 min on 16 vCPUs (AMD EPYC)."]}}